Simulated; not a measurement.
{"formula": "Rb2Be2Si2O7", "space_group": "Pnn2", "property": "spin–orbit splittings at the band edges", "method": {"name": "r²SCAN with spin–orbit coupling", "program": "dft", "known_error": "In our tests on 11 semiconductors with no atom heavier than tellurium, r²SCAN's split-off energies were typically 5% under the measured ones (in Carrier and Wei, arXiv:cond-mat/0403409), while its gaps are usually too narrow, and its spin splittings have had only one test against measurement (Sakano et al., arXiv:1205.3005)."}, "notes": ["The bands, and so the gap, were made self-consistent with spin–orbit coupling, with no atom moved.", "The remaining notes are on the crystal's structure and ground state.", "The gap in r²SCAN is typically 20 to 30% too narrow, by our tests."], "values": {"r²SCAN_gap_without_the_coupling_eV": 5.1, "r²SCAN_gap_with_the_coupling_eV": 5.1, "valence_top_at": "Γ", "conduction_bottom_at": "Γ", "valence_spin_splitting_meV": 0, "valence_spin_splitting_coefficient_α_eV_Å": "under 0.05", "conduction_spin_splitting_meV": 0, "conduction_spin_splitting_coefficient_α_eV_Å": "under 0.05"}, "structure": {"cell": {"a": 5.146, "b": 8.307, "c": 8.917}, "sites": [["Rb", "2a", 0, 0, 0], ["Rb", "2b", 0, 0.5, 0.0518], ["Be", "4c", 0.0026, 0.257, 0.6869], ["Si", "4c", 0.0022, 0.1976, 0.3561], ["O", "2a", 0, 0, 0.3665], ["O", "4c", 0.0765, 0.2634, 0.5208], ["O", "4c", 0.215, 0.2461, 0.8064], ["O", "4c", 0.2166, 0.2499, 0.2334]], "relaxed_in": "r²SCAN", "starting_structure": "a calculated one from the Materials Project"}, "ground_state": {"method": "r²SCAN", "program": "dft", "energy_above_hull_meV_per_atom": 2, "magnetic_order": "none"}, "notes_on_the_results": {"notes": ["Without the coupling, neither edge is a threefold level that lies clear of the other bands, so no split-off energy is given.", "Spins at the valence edge: the band's two branches lie within 1 meV of each other. Near Γ they have no splitting that is linear in k, or one with a coefficient under 0.05 eV Å.", "Spins at the conduction edge: the band's two branches lie within 1 meV of each other. Near Γ they have no splitting that is linear in k, or one with a coefficient under 0.05 eV Å."]}, "run_times": {"this_property": ["r²SCAN+SOC single point with band energies (26 atoms, 24 k-points, with a search for the band edges over many further k-points): 92 s on 16 vCPUs (AMD EPYC)."]}}